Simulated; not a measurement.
{"property": "core-level binding energies and their shifts (XPS)", "surface": "Ru(0001), with a full layer of H in fcc hollows", "species": "MeNH2 (methylamine), adsorbed whole. Its N is bonded to 1 Ru of the surface.", "structure_from": "r²SCAN+rVV10 in our DFT code relaxed it, after a search with a learned potential. It's the lowest structure found in which the adsorbate stays whole, and its reactions, which may lead lower, weren't searched for. In that functional it lies at -0.61 eV from the clean slab and the free adsorbate.", "series": ["Core levels after adsorption of ammonia and the methylamines on Ru(0001), with a full layer of H in fcc hollows, changing the number of methyl groups", "Core levels after adsorption of ammonia and the primary amines, RNH2, on Ru(0001), with a full layer of H in fcc hollows, changing the group R", "Core levels after adsorption of MeNH2 on Ru(0001), changing how the surface is ended"], "slab": "The slab was cut from the bulk crystal, with 4 atomic layers. The lowest 2 are held at the bulk's places. Here its cell has 64 Ru, 21 H, C and N in all, on 1.01 nm², which makes 0.99 of the added species per nm².", "definition": "A binding energy is the energy that takes one electron out of that atom's core shell, with the other electrons relaxed and the nuclei held, as in the main line of an X-ray photoelectron spectrum (XPS). It counts from the Fermi level. For a shift from a gas, the clean face's work function is added. A shift is this line less the other, so that a positive one is a higher binding energy. Its initial-state part is the change in the depth of the shell's Kohn–Sham level without a hole, and its final-state part is the rest, which is negative where the hole is better screened. Satellites, multiplets and vibrations are left out.", "method": "Plane-wave PAW DFT in VASP 6.6.1, in r²SCAN, RPBE and PBEsol, all on that one structure, with a cutoff of 450 eV, real-space projectors, Gaussian smearing of 0.15 eV, a shifted 3×3 mesh, and the Coulomb kernel cut off across the vacuum. The PAW files are Ru, H, C and N_GW. Each energy is the difference of two self-consistent total energies, with and without the hole (ΔSCF). The hole is spherical and has no spin, and the rest of the core is frozen. The runs have no spin. The electron goes to the Fermi level. Our own classical correction, for a charge and its mirror image with the calculated dipole, takes out the repulsion of the hole's periodic images. Charges are Bader's, from critic2, and count the hole's own. They're only a rough guide to a shift, since a hole makes its atom's basin swell, and the border between two atoms of one element moves easily. So a species' gain of Bader electrons overstates what the hole draws from the slab, most of all where its atom is bonded to the surface. A bond here is a distance within about 0.4 Å of the sum of two covalent radii.", "scale": "The calculation gives only differences, so each functional is made to match one measured line of each element, which no shift depends on: N 1s at 405.52 eV in NH3 gas (as given by Jana and Herbert, 2023); C 1s at 290.84 eV in CH4 gas (as given by Wang and Chong, 2025); Ru 3d5/2 at 280 eV from the Fermi level in ruthenium (as given by the X-Ray Data Booklet).", "known_errors": "Our lab check was on faces of metals, clean and with atoms or small molecules. r²SCAN missed 19 measured shifts of the substrate's own top atoms by 0.07 eV on average, or 20% of their mean size (RPBE by 0.06 eV and PBEsol by 0.06 eV), and by 0.1 at most, and had the right sign in 15 of the 15 of 0.2 eV or more. It missed 34 binding energies by 0.20 eV on average, or 0.05% (RPBE by 0.26 eV and PBEsol by 0.27 eV), and by 0.7 at most. In a change of those from one species or surface to another it missed by 0.29 eV, or 23% of the changes' mean size. That met our own marks. It had no case like this one, with such a species on this sort of substrate, so these values' errors may be larger. On the molecules by which we chose the PAW files, r²SCAN's shifts differed on average from those of all-electron PySCF, whose whole core relaxes, by 0.04 eV for N (1%; 8 molecules; 0.02 eV in the final-state part alone), 0.05 eV for C (1%; 10 molecules; 0.03 eV in the final-state part alone) and 0.34 eV for Ru (5%; 3 molecules; 0.07 eV in the final-state part alone). In tests on Al, Cu or Ru, a line moved by 0.02 eV on average and 0.07 at most with the holes twice as far apart, at the same coverage (6 holes, in PBEsol); by 0.01 eV on average and 0.02 at most with a finer k-mesh (6 holes, in PBEsol); by 0.04 eV on average and 0.14 at most with a cutoff of 600 eV and exact projectors (6 holes, in r²SCAN). At the top of a tall species the holes' distance moved one by 0.11 eV. No thicker slab of a metal was tested. No shift of a surface species from a free molecule was checked against measurements, and such a one also has the error of the face's vacuum level. The lines are for this coverage, and include the field of the species in the other cells. In three PBEsol tests outside metals, a quarter of the coverage moved a line by 0.14 to 0.37 eV, or 14 to 27% of the species' change to the vacuum level. A line also depends on its structure: bonds 0.02 Å shorter moved one molecule's Hf 4f by 0.22 eV.", "substrate": {"about": "Its own lines are of a hole in a supercell of 96 atoms of the bulk crystal, at the slab's calculated lattice. The scales' crystals have lattices of their own, so even a pure metal's line can differ a little from the one that sets its scale.", "binding_energy_eV": {"Ru 3d5/2": {"r²SCAN": 279.99, "RPBE": 280.0, "PBEsol": 279.99}}, "clean_face's_work_function_eV": {"r²SCAN": 5.0, "RPBE": 4.84, "PBEsol": 5.03}, "work_function_with_the_species_in_r²SCAN_eV": 4.02}, "lines": [{"line": "N 1s", "atom": "N1", "which_is": "N in MeNH2, bonded to 2 H and C, and to Ru of the surface", "atoms_like_it_with_itself": 1, "bond_lengths_ang": {"H": [1.02, 1.02], "C": [1.47], "surface Ru": [2.39]}, "height_over_the_clean_face's_outermost_heavy_atom_ang": 2.5, "binding_energy_eV": {"r²SCAN": 399.61, "RPBE": 399.63, "PBEsol": 399.66}, "shifts": [{"from": "free MeNH2's N bonded to 2 H and C", "eV": {"r²SCAN": -0.48, "RPBE": -0.6, "PBEsol": -0.46}, "initial-state_part_in_r²SCAN_eV": 2.69, "final-state_part_in_r²SCAN_eV": -3.17}], "in_r²SCAN": {"bader_charge_without_and_with_the_hole_e": [-1.15, -1.25], "species'_gain_of_bader_electrons_with_the_hole": 0.37, "correction_for_the_hole's_images_already_included_eV": -0.07}}, {"line": "C 1s", "atom": "C2", "which_is": "C in MeNH2, bonded to 3 H and N", "atoms_like_it_with_itself": 1, "bond_lengths_ang": {"H": [1.09, 1.09, 1.09], "N": [1.47]}, "height_over_the_clean_face's_outermost_heavy_atom_ang": 3.3, "binding_energy_eV": {"r²SCAN": 285.91, "RPBE": 285.92, "PBEsol": 285.85}, "shifts": [{"from": "free MeNH2's C bonded to 3 H and N", "eV": {"r²SCAN": -0.69, "RPBE": -0.8, "PBEsol": -0.73}, "initial-state_part_in_r²SCAN_eV": 1.54, "final-state_part_in_r²SCAN_eV": -2.23}], "in_r²SCAN": {"bader_charge_without_and_with_the_hole_e": [0.34, -0.8], "species'_gain_of_bader_electrons_with_the_hole": 0.33, "correction_for_the_hole's_images_already_included_eV": -0.15}}, {"line": "Ru 3d5/2", "atom": "Ru3", "which_is": "surface Ru bonded to 3 H and 9 Ru, and to N of the species", "atoms_like_it_with_itself": 1, "bond_lengths_ang": {"H": [1.93, 1.94, 2.0], "Ru": "2.69 to 2.72", "species N": [2.39]}, "height_over_the_clean_face's_outermost_heavy_atom_ang": 0.1, "binding_energy_eV": {"r²SCAN": 279.97, "RPBE": 279.97, "PBEsol": 279.97}, "shifts": [{"from": "the substrate's own line", "eV": {"r²SCAN": -0.02, "RPBE": -0.03, "PBEsol": -0.02}, "initial-state_part_in_r²SCAN_eV": 0.06, "final-state_part_in_r²SCAN_eV": -0.08}], "in_r²SCAN": {"bader_charge_without_and_with_the_hole_e": [0.29, -0.02], "correction_for_the_hole's_images_already_included_eV": 0.0}}], "agreement_of_the_functionals": {"shifts_whose_sign_they_agree_on": 2, "shifts_whose_sign_they_disagree_on": 0, "other_shifts_within_0.1_eV_of_zero_in_one_or_more": 1, "their_mean_span": "0.09 eV, or 22% of the shifts' mean size"}, "clean_face's_top_atoms'_binding_energies_in_r²SCAN_eV": ["Ru bonded to 3 H and 9 Ru, 0.0 Å deep: 279.77", "Ru bonded to 12 Ru, 2.1 Å deep: 280.10"], "structure": {"about": "In Å, with z along the outward normal. The atoms with lines are numbered, and the rest of the species and the slab's nearest atoms follow.", "cell_ang": [[10.788, 0.0, 0.0], [-5.394, 9.343, 0.0], [0.0, 0.0, 21.0]], "atoms": ["N1 0.00 0.00 0.00", "C2 1.05 0.61 0.82", "Ru3 0.09 0.05 -2.39", "H 0.85 0.49 1.89", "H 2.01 0.14 0.58", "H 1.12 1.67 0.58", "H -0.90 0.42 0.20", "H -0.08 -0.99 0.20", "H 1.58 -0.81 -1.51", "H 0.09 1.78 -1.51", "H -1.47 -0.85 -1.51", "H -2.58 1.59 -1.45", "H 0.09 -3.03 -1.46", "H 2.77 1.60 -1.47", "Ru 0.09 -1.50 -4.59", "Ru 1.43 0.82 -4.59", "Ru -1.26 0.83 -4.59", "Ru -1.27 2.40 -2.51", "Ru 2.80 0.05 -2.51", "Ru 1.45 -2.30 -2.51", "Ru 1.45 2.40 -2.51", "Ru -2.62 0.05 -2.51", "Ru -1.27 -2.31 -2.51", "H 1.45 3.95 -1.47", "H 4.15 -0.73 -1.47"]}, "run_times": ["the ground state of a slab in VASP, in PBEsol and then RPBE and then r²SCAN (87 atoms): 1,266 s on 16 vCPUs (AMD EPYC).", "a core hole of a slab in VASP, in PBEsol and then RPBE and then r²SCAN, 3 runs (87 atoms): 1,393 to 2,984 s each on 16 vCPUs (AMD EPYC, Intel Xeon)."]}